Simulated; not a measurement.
{"formula": "CsMoO2(NO3)3", "space_group": "C2", "property": "relaxed structure and formation energy", "method": {"name": "r²SCAN", "program": "dft", "known_error": "On oxides and halides in our tests, it missed measured formation enthalpies by 0.07 eV per atom and volumes by 1% on average. Its competing phases and elements may have used any of our builds. Put on one zero, their energies agreed within 0.13 meV per atom in nine of ten, but about one magnetic run in fifty ended in another state."}, "notes": ["A learned potential took the relaxation's first steps, and DFT finished it. No distortion of lower symmetry was looked for, except any that an order of spins or orbitals brings, so the crystal may be unstable against one.", "The hull is built from a list of measured and predicted phases of these elements, in the same method. Most of those were relaxed by a learned potential and then loosely by DFT, which in a few left the potential's cell as it was.", "In our tests the cohesive energies of 22 transition metals missed by 0.4 eV per atom on average, and a compound carries its elements' errors in proportion.", "A label such as Cs1 counts that element's sites, in the structure's order.", "The formation energy is relative to bcc Cs, bcc Mo, N₂ molecules and O₂ molecules.", "Our list of phases has no other structure of this formula, so none was compared.", "In a wide-gap oxide of Ti, V, Nb, Ta, Mo or W, the gap in r²SCAN is typically 0 to 15% below the measured edge of absorption, by our tests."], "structure": {"cell": {"a": 13.052, "b": 8.397, "c": 10.012, "beta": 114.56}, "sites": [["Cs", "2a", 0, 0, 0], ["Cs", "2b", 0, 0.3918, 0.5], ["Mo", "4c", 0.1951, 0.8877, 0.7113], ["N", "4c", 0.1243, 0.5866, 0.2161], ["N", "4c", 0.1535, 0.0261, 0.4169], ["N", "4c", 0.1765, 0.3521, 0.958], ["O", "4c", 0.0386, 0.6616, 0.1844], ["O", "4c", 0.0938, 0.2954, 0.8605], ["O", "4c", 0.0919, 0.9415, 0.7615], ["O", "4c", 0.115, 0.1327, 0.3281], ["O", "4c", 0.1363, 0.0444, 0.5402], ["O", "4c", 0.1458, 0.4621, 0.2998], ["O", "4c", 0.1543, 0.7141, 0.6192], ["O", "4c", 0.1939, 0.2998, 0.0955], ["O", "4c", 0.1997, 0.6189, 0.1718], ["O", "4c", 0.2029, 0.9084, 0.4047], ["O", "4c", 0.2422, 0.4457, 0.9457]], "relaxed_in": "r²SCAN", "before_relaxation": {"source": "a calculated one from the Materials Project", "space_group": "C2", "cell": {"a": 12.941, "b": 8.285, "c": 9.977, "beta": 114.44}, "sites": [["Cs", "2a", 0, 0, 0], ["Cs", "2b", 0, 0.391, 0.5], ["Mo", "4c", 0.1966, 0.8879, 0.7141], ["N", "4c", 0.1207, 0.5894, 0.2156], ["N", "4c", 0.1544, 0.0229, 0.4168], ["N", "4c", 0.1736, 0.3567, 0.9537], ["O", "4c", 0.0324, 0.6633, 0.1836], ["O", "4c", 0.0904, 0.2979, 0.8547], ["O", "4c", 0.0936, 0.9448, 0.7647], ["O", "4c", 0.1163, 0.131, 0.3262], ["O", "4c", 0.1363, 0.0437, 0.5401], ["O", "4c", 0.144, 0.4626, 0.3002], ["O", "4c", 0.1544, 0.7113, 0.6246], ["O", "4c", 0.1902, 0.3028, 0.0916], ["O", "4c", 0.1965, 0.6248, 0.1707], ["O", "4c", 0.2044, 0.9016, 0.4059], ["O", "4c", 0.2399, 0.4538, 0.9421]]}}, "values": {"formation_energy_eV_per_atom": -0.931, "energy_above_hull_meV_per_atom": 0, "cohesive_energy_eV_per_atom": 4.18, "band_gap_eV": 3.07, "gap_is_direct": true, "least_direct_gap_eV": 3.07, "density_g_per_cm3": 2.97, "volume_Å3_per_atom": 15.59, "magnetic_order": "none", "dimensions_of_bonding": 3, "is_polar": true, "nearest_neighbours_Å": {"N–O": 1.21, "Mo–O": 1.68, "Cs–O": 3.12}, "neighbours": {"Cs1": "12 O at 3.12 to 3.41 Å [2 more O at 3.89 Å]", "Cs2": "12 O at 3.29 to 3.59 Å [2 more O at 4.09 Å]", "Mo": "6 O (2 at 1.68 to 1.69 and 4 at 2.01 to 2.39 Å, the nearest two 107° apart) [MoO₆ octahedron, uneven bonds, angles 56 to 108°]", "N1 and N2": "3 O at 1.21 to 1.35 Å", "N3": "3 O (2 at 1.21 and 1 at 1.37 Å, the nearest two 127° apart)", "O1, O10 and O11": "1 N at 1.21 Å and 1 Cs at 3.21 to 3.59 Å", "O2 and O4": "1 N at 1.21 Å and 2 Cs at 3.19 to 3.48 Å", "O3 and O7": "1 Mo at 1.68 to 1.69 Å and 1 Cs at 3.12 to 3.29 Å", "O5, O6 and O8": "1 N at 1.30 to 1.37 Å, 1 Mo at 2.01 to 2.22 Å (N–O–Mo 99 to 127°) and 1 Cs at 3.34 to 3.41 Å", "O9": "1 N at 1.26 Å and 1 Mo at 2.39 Å (N–O–Mo 92°)"}, "shortest_distances_of_other_pairs_Å": {"Cs–N": 3.81}, "lowest_mixture_of_other_formulas": [{"formula": "MoO2(NO3)2", "space_group": "P2_1/c", "share_of_atoms": 0.688, "formation_energy_eV_per_atom": -0.864, "structure_is_from": "the Materials Project"}, {"formula": "CsNO3", "space_group": "P3_1", "share_of_atoms": 0.312, "formation_energy_eV_per_atom": -1.072}], "energy_above_that_mixture_meV_per_atom": -2}, "notes_on_the_results": {"notes": ["Through its 6 O, Mo shares an edge with 1 N, and corners with 2 N. Through its 3 O, N1 shares an edge with 1 Mo. Through their 3 O, N2 and N3 each share a corner with 1 Mo. That count leaves out Cs.", "The relaxed crystal is itself among the listed phases, one from the Materials Project, and the Materials Project or the COD lists a sample in its space group.", "No moments survive from a start with parallel spins.", "The band gap is direct, at the zone-boundary point k = (1, 0, −0.5). Here k is in the reciprocal axes of the conventional cell."]}, "run_times": {"relaxation_and_ground_state": ["The learned potential PET-MAD, first guess at the structure, which DFT may not use (32 atoms): 20 s on 4 vCPUs (AMD EPYC).", "r²SCAN single point, 2 runs (32 atoms): 17 s (18 k-points, spin-polarised) and 21 s (72 k-points) on 16 vCPUs (AMD EPYC).", "r²SCAN relaxation (32 atoms, 18 k-points, 10 steps): 22 s on 16 vCPUs (AMD EPYC).", "r²SCAN single point with band energies, 2 runs (32 atoms, 18 k-points): 17 s (bands at 29 k-points) and 29 s (bands at 66 k-points) on 16 vCPUs (AMD EPYC).", "Together these used 30 vCPU-minutes."]}}